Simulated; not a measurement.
{"formula": "NaTlO2", "space_group": "R-3m", "property": "spin–orbit splittings at the band edges", "method": {"name": "r²SCAN with spin–orbit coupling", "program": "dft", "known_error": "In our tests on 11 semiconductors with no atom heavier than tellurium, r²SCAN's split-off energies were typically 5% under the measured ones (in Carrier and Wei, arXiv:cond-mat/0403409), while its gaps are usually too narrow, and its spin splittings have had only one test against measurement (Sakano et al., arXiv:1205.3005)."}, "notes": ["The bands, and so the gap, were made self-consistent with spin–orbit coupling, with no atom moved.", "The crystal has an inversion, which with time reversal keeps every level twofold, so no band's spins are split.", "Coordinates of k are in the reciprocal axes of the conventional cell."], "values": {"r²SCAN_gap_without_the_coupling_eV": 1.05, "r²SCAN_gap_with_the_coupling_eV": 1.0, "valence_top_at": "zone-boundary point k = (0, 0, 1.5)", "conduction_bottom_at": "Γ", "valence_spin_splitting_meV": 0, "valence_spin_splitting_coefficient_α_eV_Å": 0, "conduction_spin_splitting_meV": 0, "conduction_spin_splitting_coefficient_α_eV_Å": 0}, "structure": {"cell": {"a": 3.366, "c": 16.42}, "sites": [["Na", "3a", 0, 0, 0], ["Tl", "3b", 0, 0, 0.5], ["O", "6c", 0, 0, 0.242]], "relaxed_in": "r²SCAN", "starting_structure": "a calculated one from the Materials Project"}, "ground_state": {"method": "r²SCAN", "program": "dft", "energy_above_hull_meV_per_atom": 0, "magnetic_order": "none"}, "notes_on_the_results": {"notes": ["Without the coupling, neither edge is a threefold level that lies clear of the other bands, so no split-off energy is given.", "The remaining notes are on the crystal's structure and ground state.", "At its size, the gap in r²SCAN is typically 20 to 40% too narrow, by our tests, and can be under half the real one."]}, "run_times": {"this_property": ["r²SCAN+SOC single point with band energies (4 atoms, 196 k-points, with a search for the band edges over many further k-points): 10 s on 4 vCPUs (AMD EPYC)."]}}